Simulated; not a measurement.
{"material": "amorphous SiO₂/largely crystalline HfO₂ with an oxide layer of V", "family": "dipole layers between amorphous silica and largely crystalline hafnia", "design": {"dopant": "V", "codopant": null, "share": 50}, "added_cations_1e14_per_cm2": {"V": 7.26}, "method": "Learned potentials made this structure. NEP89 quenched the two films, and PET-MAD relaxed them, and then, with every mass set to 25 u, melted the middle of the stack at 5000 K, held it at 3200 K for 4.5 ps, cooled it to 1400 K in 9 ps and then to 100 K, and relaxed it. r²SCAN at 500 eV (PAW, Γ point, dipole correction) then relaxed it for up to 12 steps, towards 0.12 eV/Å. Atoms tagged 0 stayed where the potentials put them, and those tagged 2 moved as one body. The undoped stacks' and crystalline oxides' values were calculated beforehand in the DFT code, with the same PAW files. A threshold shift is the vacuum step of a blank, which is the same stack with a layer of HfO₂, less this stack's.", "check_against_measurements": "This method missed its check: for six elements, differences between mean shifts were 0.32 V off, where 0.25 was allowed and predicting no change gives 0.44. That supports a large change's direction, and not its size. The other quantities are unchecked. No measured shift was compared for V.", "limits": "There is no silicon channel, gate metal or fixed charge, and the layer was put at the interface by hand. The potentials have no explicit long-range electrostatics. PET-MAD's energies favour large dipoles more than r²SCAN's do, so it probably exaggerates differences between layers. The slab's free faces can set its gap. The melt's height is fixed by an assumed volume for each oxide, which the added thickness mostly repeats.", "note": "This is one small glass. Its step scatters from glass to glass by 0.6 to 1.2 V, depending on the layer, so only the mean of many is a prediction. A state's shares are as the DFT code divides it among the atoms, and another division would give other shares.", "zero_of_the_shifts": "The blank only adds HfO₂ to HfO₂, which should shift nothing, yet its vacuum step lies 0.26 ± 0.05 V from that of the stack with no layer, for an unknown cause. So the zero of these shifts is unsure by about that much, and those from the blank were mostly more negative than the measured ones.", "threshold_shift_of_all_cells_V": {"mean": -0.254, "standard_error": 0.067, "cells": 125, "mean_from_the_stack_with_no_layer": 0.003}, "r2SCAN": {"vacuum_step_hafnia_less_silica_eV": -1.655, "slab_gap_eV": 2.301, "highest_filled_state_shares": {"O": 0.97, "Si": 0.03, "Hf": 0.0, "V": 0.0}, "lowest_empty_state_shares": {"O": 0.23, "Si": 0.01, "Hf": 0.03, "V": 0.74}, "threshold_shift_V": 0.028, "largest_force_left_eV_per_angstrom": 0.096, "dopants": {"V": {"effective_coordination_number": 3.69, "oxygen_bond_angstrom": 1.704, "share_of_its_oxygens_on_Si": 0.23, "share_of_its_oxygens_on_Hf": 0.57}}, "Si_O_Si_bridges": 42, "oxygens_on_one_Si": 12, "O_O_bonds": 0}, "structure_from_the_learned_potentials": {"cell_angstrom": [10.5, 10.5, 30.0], "elements": "O O O Si O Si Si Si O O O O O O Si O Si Si O O O O O O Si O Si O O Si Si Si O Si O O O Si Si O O O O O O O O Si O O O Si O Si O O O O O O Si O Si O Si O Si O Si O Si O O O O O O O Hf O O O O O O Hf Hf Hf O Hf O Hf O O Hf O O O O O O O O O O Hf O O Hf O O O O Hf O Hf Hf O O O O Hf O Hf O O Hf O O O Hf Hf O O Hf Hf Hf Hf O Hf Hf O O Hf O O V O O O V V O O O O O V O V V V O O O O O O O O O V", "tags": "1010001111111110011110001100010101011111001110111010111000000010011100001121121121221222111112221212112112221122111122222121122111112122222122211111111111111111111111111111", "positions_angstrom": [[4.088, 8.388, 11.002], [4.009, 0.845, 5.829], [1.515, 2.921, 12.357], [4.506, 9.771, 5.944], [3.148, 3.468, 6.296], [2.521, 4.906, 6.892], [4.126, 4.768, 9.589], [9.174, 2.967, 9.336], [4.964, 2.218, 14.469], [9.128, 6.61, 11.429], [9.542, 3.805, 12.372], [10.354, 0.561, 11.886], [3.498, 3.391, 10.234], [9.079, 9.129, 12.937], [6.6, 2.339, 14.653], [4.399, 2.02, 8.189], [7.486, 9.611, 6.135], [4.824, 2.622, 9.607], [7.25, 0.981, 15.185], [2.697, 0.134, 12.266], [7.749, 0.428, 11.493], [7.993, 0.663, 5.994], [10.472, 0.589, 6.378], [8.596, 8.468, 5.721], [6.203, 0.295, 11.112], [6.513, 7.361, 11.416], [9.773, 7.464, 6.277], [3.448, 8.718, 5.232], [9.188, 4.302, 8.406], [4.03, 1.621, 15.645], [3.411, 1.947, 6.891], [7.654, 6.422, 12.057], [0.634, 7.739, 5.387], [0.456, 3.776, 11.526], [2.069, 1.305, 7.55], [2.618, 1.038, 15.071], [0.662, 7.586, 12.84], [9.106, 10.075, 11.604], [0.25, 6.803, 11.46], [8.036, 2.908, 10.492], [2.666, 6.396, 6.184], [0.243, 10.16, 8.774], [9.105, 9.125, 10.264], [5.575, 4.045, 9.246], [0.92, 5.336, 11.349], [9.349, 5.873, 6.204], [5.966, 9.831, 9.848], [10.369, 8.648, 13.81], [0.711, 7.703, 10.179], [8.902, 1.745, 8.272], [5.558, 1.7, 10.667], [9.834, 4.478, 6.918], [4.326, 5.938, 10.639], [7.994, 3.539, 11.999], [0.111, 3.046, 10.101], [1.863, 9.152, 7.073], [10.144, 7.732, 7.854], [6.03, 9.548, 5.362], [9.42, 3.087, 6.112], [0.948, 4.583, 7.066], [9.185, 1.55, 6.672], [3.348, 5.159, 8.25], [5.174, 7.293, 10.492], [7.209, 9.273, 7.698], [2.166, 7.961, 5.958], [7.272, 2.794, 13.259], [10.285, 8.657, 9.229], [6.705, 3.389, 15.979], [1.078, 0.036, 7.434], [4.611, 9.432, 7.541], [5.838, 8.989, 8.496], [5.655, 7.423, 8.884], [6.072, 2.317, 18.68], [2.931, 0.52, 20.215], [1.635, 4.234, 24.715], [2.655, 0.181, 17.6], [8.183, 8.273, 20.445], [4.074, 0.724, 24.765], [6.838, 10.426, 16.815], [8.737, 2.816, 20.041], [1.67, 2.487, 22.758], [8.02, 0.501, 20.607], [1.634, 0.733, 24.712], [6.887, 7.728, 24.716], [0.503, 0.743, 21.131], [5.512, 4.228, 23.242], [0.263, 4.23, 23.24], [8.18, 5.977, 24.34], [0.664, 4.148, 21.096], [6.89, 2.357, 20.679], [5.378, 6.19, 15.933], [1.462, 5.948, 20.531], [7.9, 6.233, 16.396], [4.077, 4.226, 24.766], [5.511, 0.726, 23.243], [9.324, 0.729, 24.768], [6.175, 6.936, 18.608], [1.672, 9.478, 22.758], [5.759, 10.142, 18.784], [9.327, 4.228, 24.765], [7.687, 4.455, 18.409], [0.664, 7.73, 21.14], [9.643, 2.481, 22.95], [9.928, 6.121, 19.593], [0.173, 2.34, 14.694], [8.178, 9.476, 24.341], [9.648, 9.482, 22.952], [4.395, 2.476, 22.952], [6.552, 9.526, 20.554], [1.775, 4.063, 16.136], [6.922, 5.979, 22.756], [9.646, 5.979, 22.946], [2.509, 8.191, 19.278], [3.0, 4.302, 17.83], [5.493, 7.788, 21.096], [9.846, 4.132, 18.976], [8.177, 2.478, 24.342], [4.396, 9.475, 22.95], [6.923, 9.473, 22.759], [6.886, 4.23, 24.712], [1.636, 7.727, 24.709], [4.2, 1.079, 18.604], [1.672, 5.975, 22.753], [9.539, 0.857, 19.328], [8.899, 8.032, 17.968], [4.397, 5.976, 22.949], [0.26, 0.732, 23.242], [5.576, 0.82, 21.125], [3.305, 2.877, 19.388], [5.9, 4.185, 21.014], [1.612, 9.511, 20.605], [1.785, 2.326, 20.599], [9.328, 7.726, 24.762], [1.622, 8.565, 16.549], [0.263, 7.728, 23.237], [5.515, 7.726, 23.242], [2.927, 5.976, 24.338], [2.926, 2.478, 24.341], [4.076, 7.726, 24.766], [5.341, 5.969, 20.178], [2.928, 9.475, 24.34], [6.92, 2.477, 22.759], [6.883, 0.727, 24.712], [1.247, 1.15, 13.177], [5.048, 4.7, 18.223], [4.46, 8.357, 17.141], [6.03, 7.282, 16.879], [10.488, 9.498, 19.376], [0.763, 9.887, 14.365], [2.912, 6.296, 17.3], [8.784, 6.427, 15.047], [9.472, 7.893, 19.426], [3.405, 5.723, 20.15], [1.321, 4.794, 18.772], [8.324, 0.613, 17.864], [4.923, 0.576, 16.54], [6.875, 8.612, 16.107], [2.89, 7.926, 17.57], [3.803, 2.616, 16.932], [6.396, 3.758, 17.675], [0.203, 3.714, 15.629], [3.91, 9.423, 12.447], [9.767, 7.866, 15.119], [3.748, 8.65, 13.824], [9.891, 5.104, 14.82], [0.501, 2.307, 19.073], [7.161, 4.91, 11.839], [0.238, 0.452, 16.856], [5.473, 10.262, 12.452], [7.73, 6.624, 13.684], [9.769, 3.573, 17.049], [1.577, 10.346, 16.272]]}, "structure_after_r2SCAN": {"cell_angstrom": [10.5, 10.5, 30.0], "elements": "O O O Si O Si Si Si O O O O O O Si O Si Si O O O O O O Si O Si O O Si Si Si O Si O O O Si Si O O O O O O O O Si O O O Si O Si O O O O O O Si O Si O Si O Si O Si O Si O O O O O O O Hf O O O O O O Hf Hf Hf O Hf O Hf O O Hf O O O O O O O O O O Hf O O Hf O O O O Hf O Hf Hf O O O O Hf O Hf O O Hf O O O Hf Hf O O Hf Hf Hf Hf O Hf Hf O O Hf O O V O O O V V O O O O O V O V V V O O O O O O O O O V", "tags": "1010001111111110011110001100010101011111001110111010111000000010011100001121121121221222111112221212112112221122111122222121122111112122222122211111111111111111111111111111", "positions_angstrom": [[4.062, 8.348, 10.968], [4.009, 0.845, 5.829], [1.444, 2.869, 12.36], [4.506, 9.771, 5.944], [3.148, 3.468, 6.296], [2.521, 4.906, 6.892], [4.108, 4.749, 9.589], [9.172, 2.954, 9.309], [4.891, 2.0, 14.262], [9.079, 6.533, 11.26], [9.48, 3.789, 12.298], [10.299, 0.459, 11.769], [3.465, 3.381, 10.23], [8.997, 9.024, 12.842], [6.526, 2.106, 14.451], [4.399, 2.02, 8.189], [7.486, 9.611, 6.135], [4.793, 2.608, 9.614], [7.161, 0.71, 14.898], [2.652, 0.08, 12.109], [7.694, 0.388, 11.486], [7.993, 0.663, 5.994], [10.472, 0.589, 6.378], [8.596, 8.468, 5.721], [6.148, 0.28, 11.11], [6.495, 7.338, 11.401], [9.773, 7.464, 6.277], [3.448, 8.718, 5.232], [9.188, 4.302, 8.406], [3.974, 1.364, 15.429], [3.411, 1.947, 6.891], [7.632, 6.335, 11.94], [0.634, 7.739, 5.387], [0.417, 3.726, 11.489], [2.069, 1.305, 7.55], [2.522, 0.845, 14.899], [0.554, 7.418, 12.801], [9.027, 10.0, 11.532], [0.197, 6.722, 11.369], [8.006, 2.842, 10.42], [2.666, 6.396, 6.184], [0.243, 10.16, 8.774], [9.025, 9.085, 10.178], [5.555, 4.024, 9.261], [0.895, 5.27, 11.258], [9.349, 5.873, 6.204], [5.924, 9.833, 9.842], [10.258, 8.502, 13.721], [0.69, 7.714, 10.177], [8.902, 1.745, 8.272], [5.504, 1.692, 10.698], [9.834, 4.478, 6.918], [4.324, 5.911, 10.643], [7.939, 3.483, 11.907], [0.102, 2.979, 10.075], [1.863, 9.152, 7.073], [10.144, 7.732, 7.854], [6.03, 9.548, 5.362], [9.42, 3.087, 6.112], [0.948, 4.583, 7.066], [9.185, 1.55, 6.672], [3.348, 5.159, 8.25], [5.162, 7.265, 10.471], [7.209, 9.273, 7.698], [2.166, 7.961, 5.958], [7.215, 2.705, 13.131], [10.268, 8.658, 9.207], [6.66, 3.096, 15.804], [1.078, 0.036, 7.434], [4.611, 9.432, 7.541], [5.838, 8.989, 8.496], [5.655, 7.423, 8.884], [6.004, 1.955, 18.425], [2.833, 0.111, 19.941], [1.533, 3.832, 24.429], [2.624, -0.165, 17.35], [8.096, 7.86, 20.23], [3.972, 0.322, 24.479], [6.754, 10.089, 16.484], [8.658, 2.398, 19.792], [1.568, 2.085, 22.472], [7.914, 0.087, 20.279], [1.532, 0.331, 24.425], [6.785, 7.326, 24.43], [0.405, 0.346, 20.848], [5.41, 3.826, 22.956], [0.161, 3.828, 22.953], [8.078, 5.575, 24.053], [0.556, 3.763, 20.809], [6.809, 1.95, 20.409], [5.309, 5.811, 15.734], [1.386, 5.582, 20.251], [7.829, 5.914, 16.235], [3.975, 3.824, 24.48], [5.409, 0.324, 22.956], [9.222, 0.327, 24.481], [6.106, 6.617, 18.377], [1.57, 9.076, 22.471], [5.699, 9.764, 18.477], [9.225, 3.826, 24.479], [7.577, 4.12, 18.267], [0.544, 7.345, 20.863], [9.541, 2.079, 22.663], [9.831, 5.755, 19.32], [-0.034, 2.076, 14.511], [8.076, 9.074, 24.055], [9.546, 9.08, 22.666], [4.293, 2.074, 22.666], [6.462, 9.114, 20.248], [1.687, 3.64, 15.953], [6.82, 5.577, 22.47], [9.544, 5.577, 22.66], [2.34, 7.752, 18.988], [2.92, 3.957, 17.627], [5.377, 7.402, 20.82], [9.762, 3.758, 18.788], [8.075, 2.076, 24.056], [4.294, 9.073, 22.663], [6.821, 9.071, 22.472], [6.784, 3.828, 24.426], [1.534, 7.325, 24.423], [4.15, 0.705, 18.372], [1.57, 5.573, 22.467], [9.451, 0.48, 19.01], [8.772, 7.698, 17.74], [4.295, 5.574, 22.663], [0.158, 0.33, 22.956], [5.475, 0.419, 20.826], [3.225, 2.497, 19.163], [5.787, 3.769, 20.755], [1.504, 9.121, 20.325], [1.69, 1.925, 20.325], [9.226, 7.324, 24.476], [1.565, 8.255, 16.247], [0.161, 7.326, 22.951], [5.413, 7.324, 22.956], [2.825, 5.574, 24.052], [2.824, 2.076, 24.054], [3.974, 7.324, 24.48], [5.273, 5.573, 19.919], [2.826, 9.073, 24.054], [6.818, 2.075, 22.473], [6.781, 0.325, 24.426], [1.175, 1.039, 13.047], [4.964, 4.376, 18.031], [4.355, 7.987, 16.918], [5.95, 6.94, 16.647], [10.38, 9.115, 19.106], [0.701, 9.731, 14.204], [2.8, 5.916, 16.981], [8.78, 6.233, 14.956], [9.373, 7.515, 19.185], [3.328, 5.338, 19.874], [1.226, 4.443, 18.522], [8.226, 0.263, 17.557], [4.848, 0.26, 16.263], [6.752, 8.26, 15.811], [2.776, 7.544, 17.278], [3.808, 2.33, 16.734], [6.31, 3.434, 17.483], [0.096, 3.438, 15.455], [3.848, 9.385, 12.389], [9.651, 7.752, 15.045], [3.622, 8.643, 13.778], [9.957, 4.968, 14.737], [0.426, 1.938, 18.801], [7.098, 4.844, 11.706], [0.184, 0.132, 16.699], [5.413, 10.213, 12.436], [7.778, 6.438, 13.569], [9.645, 3.262, 16.853], [1.508, 10.057, 16.044]]}, "run_times": ["melt and quench of 2 cells with the learned potential PET-MAD, 64 runs (172 atoms): 2,081 to 5,936 s each on 4 vCPUs (AMD EPYC, Intel Xeon).", "r²SCAN relaxation, 128 runs (172 atoms): 104 to 733 s each on 16 vCPUs (AMD EPYC, Intel Xeon).", "HSE06 single point, 4 runs (172 atoms): 557 to 805 s each on 16 vCPUs (AMD EPYC)."]}